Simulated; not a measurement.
{"formula": "Ca12Al14O33", "space_group": "I-4", "property": "the electronic and static permittivities, Born charges and optical vibrations at Γ", "method": {"name": "the dielectric response, starting from the crystal as relaxed in PBEsol", "program": "our DFT code", "run_in": "PBEsol", "as_run": ["Our DFT code calculated the response to a field and the vibrations at Γ by perturbation theory in PBEsol, for the relaxed crystal."], "by_quantity": ["birefringence: PBEsol, of the electrons alone, at long wavelengths; in size", "refractive index: PBEsol, of the electrons alone, at long wavelengths"], "in_general": "Perturbation theory gives the electronic permittivity and, except in most magnets, the Born charges. Where it can't take the ground state's functional, another stands in. Harmonic vibrations give the ions' part. Against measurements, r²SCAN's electronic permittivity was typically 5% off (HSE06's 2%), at worst 31% high or 66% low, and the top frequency 3%. Across 120 crystals, r²SCAN's static permittivity was typically 4% off below 20, and 21% above. Our DFT code gives the electrons' response and force constants. A repeat uses VASP. Our own scripts take slopes where runs give only forces or Berry phases, impose symmetry and sum rules, find the modes, and apply Gonze and Lee's formulas.", "caveats": ["The real crystal has an extra oxide ion in a sixth of its cages, at random. This is an ordered model of it."]}, "notes": ["Our DFT code calculated the response to a field and the vibrations at Γ by perturbation theory in PBEsol, for the relaxed crystal."], "caution": "Some of these results are doubtful; see the notes after them.", "values": {"electronic_permittivity": 2.87, "static_permittivity": null, "refractive_index": 1.693, "birefringence": 0.005, "lowest_optical_vibration_at_Γ_in_cm⁻¹": 18, "highest_vibration_at_Γ_without_the_longitudinal_shift_in_cm⁻¹": 910, "highest_vibration_at_Γ_with_the_longitudinal_shift_in_cm⁻¹": 912}, "structure": {"cell": {"a": 11.993, "c": 11.892}, "sites": [["Ca", "4e", 0, 0, 0.3221], ["Ca", "4f", 0, 0.5, 0.5135], ["Ca", "8g", 0.1123, 0.2472, 0.1232], ["Ca", "8g", 0.1347, 0.7536, 0.6234], ["Al", "2a", 0, 0, 0], ["Al", "2c", 0, 0.5, 0.25], ["Al", "8g", 0.0167, 0.7693, 0.8572], ["Al", "8g", 0.0178, 0.7308, 0.3929], ["Al", "8g", 0.1258, 0.2502, 0.6259], ["O", "2b", 0, 0, 0.5], ["O", "8g", 0.0348, 0.1905, 0.7232], ["O", "8g", 0.0364, 0.3093, 0.526], ["O", "8g", 0.0587, 0.5971, 0.3416], ["O", "8g", 0.0616, 0.8934, 0.9211], ["O", "8g", 0.0676, 0.3186, 0.9371], ["O", "8g", 0.0702, 0.1933, 0.307], ["O", "8g", 0.148, 0.712, 0.8147], ["O", "8g", 0.1538, 0.7792, 0.4286]], "relaxed_in": "PBEsol", "starting_structure": "a calculated one from the Alexandria database"}, "notes_on_the_results": {"notes": ["Electronic permittivity ε∞, with the ions held: 2.86 in the plane of a and b and 2.88 along c, with a mean of 2.87. Well below the gap and above the vibrations, the mean gives a refractive index of 1.693, and the birefringence is 0.005, with the higher index for a field along c.", "Born charges in e, as means over directions, with their range over an element's sites: Ca +2.17 to +2.29, Al +2.41 to +2.54, O −2.15 to −1.82.", "The static permittivity is too unsure to count as a result. A polar vibration, at 18 cm⁻¹, is too near zero to tell whether the crystal would distort, since for such a vibration a real frequency under 31 cm⁻¹ can't be told from an imaginary one. As calculated, the static permittivity would be 72.3 in the plane of a and b and 7.27 along c, with a mean of 50.6. The polar vibrations' mean frequency, weighted by what each adds and taken over inverse squares, is only roughly 19 cm⁻¹.", "Optical vibrations at Γ, without the longitudinal shift, run from 18 to 910 cm⁻¹, and number 174. The lowest one's kinetic energy is 80% O and 16% Ca, and the highest one's 73% O and 26% Al. With the field that a long polar wave brings, the highest frequency in any direction is 912 cm⁻¹."], "on_the_method": {"caveats": ["The static permittivity is too unsure to count as a result. A polar vibration, at 18 cm⁻¹, is too near zero to tell whether the crystal would distort, since for such a vibration a real frequency under 31 cm⁻¹ can't be told from an imaginary one."]}}, "run_times": {"this_calculation": ["Our DFT code, PBEsol DFPT Γ-point phonons, permittivity and Born charges with their ground state (59 atoms, 3×3×3 k-mesh, further k-points of its own for the field's response): 9.5 min on 16 vCPUs (AMD EPYC)."]}}